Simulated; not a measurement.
{"formula": "AgBr", "space_group": "Fm-3m", "property": "the optical frequencies, with the atoms that move in each", "method": {"name": "lattice dynamics at Γ, starting from the crystal as relaxed in BEEF-vdW", "program": "VASP 6.6.1", "run_in": "BEEF-vdW", "as_run": ["VASP calculated the vibrations at Γ from displacements in BEEF-vdW, for the relaxed crystal."], "in_general": "The harmonic frequencies at the zone centre of the primitive cell are calculated in the ground state's own method and magnetic order, for a metal or an insulator. They leave out the longitudinal shift, anharmonicity and the rest of the zone, so they can't show that a crystal is stable. Against 15 or more crystals' measurements, r²SCAN's and HSE06's highest frequency was typically 2 or 3% off, more if soft. Our DFT code gives the force constants, or VASP the forces on displaced atoms, from which our own scripts take them. The scripts impose the crystal's symmetry and the acoustic sum rule, and find the modes."}, "notes": ["VASP calculated the vibrations at Γ from displacements in BEEF-vdW, for the relaxed crystal."], "values": {"lowest_optical_vibration_at_Γ_in_cm⁻¹": 66, "highest_vibration_at_Γ_without_the_longitudinal_shift_in_cm⁻¹": 66}, "structure": {"cell": {"a": 5.941}, "sites": [["Ag", "4a", 0, 0, 0], ["Br", "4b", 0.5, 0.5, 0.5]], "relaxed_in": "BEEF-vdW", "starting_structure": "a measured one from the Crystallography Open Database"}, "notes_on_the_results": {"notes": ["Optical vibrations at Γ in cm⁻¹: 66 (×3). Its kinetic energy is 57% Br and 43% Ag. In a polar crystal these are the transverse frequencies.", "Each element's frequency in cm⁻¹, if one of its atoms moved in every primitive cell, all in step, with the other atoms held, as a root mean square over sites and directions: Ag 43 and Br 50. The root mean square of all the frequencies at Γ, with the three acoustic ones as zero, is 47 cm⁻¹."]}, "run_times": {"this_calculation": ["VASP, BEEF-vdW forces in one displaced cell for Γ phonons, 2 runs (2 atoms, 7×7×7 k-mesh): 29 to 30 s each on 16 vCPUs (AMD EPYC)."]}}